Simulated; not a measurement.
{"step": "AlHF* → AlH* + F*", "face": "Pt(111)", "about": "Part of a network of reactions for the thermal atomic layer deposition of Pt on itself. The slab was cut from the crystal at rev-vdW-DF2's lattice (a = 3.954 Å), and is 6.8 Å thick, with its lowest 50% of atoms held. In rev-vdW-DF2's tests of this slab with Cl, CO and an adatom, a finer k-mesh than the energies' moved an energy of adsorption by up to 0.02 eV (1.5%), a wider cell (where the site was the same) by 0.03 eV (1.7%), and more held layers by 0.04 eV (2.7%), where the percentages are of those energies' mean size.", "method": "Plane-wave PAW DFT in our DFT code. rev-vdW-DF2 made the structures and vibrations, from starts that learned potentials proposed, and r²SCAN+rVV10, optB88-vdW and RPBE are single points on those structures. optB88-vdW is close kin to rev-vdW-DF2, so their agreement shows little, and RPBE has no dispersion, so it binds large fragments too weakly. A star marks what is adsorbed. Each fragment is alone in its cell on a clean face, where a film that grows is crowded and rough. Energies are electronic, with no zero-point energy unless they say so. The slab is Pt76, with its lowest 38 atoms held, in a cell of 1.29 nm² by 22.5 Å, with a dipole correction. Its k-mesh is 2×2 shifted for structures and 3×3 shifted for energies, which are extrapolated from a Gaussian smearing of 0.2 eV. Each energy had a search for lower electronic states. rev-vdW-DF2's also tested for a magnet, and the other methods have spin only where it found one. Wavenumbers are with the slab held still, so by the reduced mass the stretch of a bond to one of its atoms is too low, by up to about half where that atom is much the lighter. Reactants and products are each at their lowest found, and apart, from runs that aren't among those timed here. Atoms count as bonded within 1.22 times the sum of their covalent radii plus 0.1 Å, and hollows of different stacking aren't told apart.", "search": "The learned potential PET-MAD began 18 scans and 40 guesses with the bonds half made, and refined the lowest, which it also tried at 24 other places. Another learned potential climbed from 32 copies of the lowest tops. DFT tried 2 of the lowest paths, and a lower one may exist. Moves between sites and conformers are taken to be faster than the step. One calculator jumped between all these structures, which is the likely cause of any warning on its trajectory's energy.", "known_errors": ["Against 15 barriers of small molecules on Ru, Rh, Ir and NiAl, derived from measurements (three are those of functionals that match molecular beams, one of them RPBE), the mean absolute error was 0.41 eV (46% of the mean size) in rev-vdW-DF2, 0.50 (55%) in r²SCAN+rVV10, 0.35 (39%) in optB88-vdW and 0.16 (18%) in RPBE. On average rev-vdW-DF2 put the 7 from the gas 0.56 eV (77%) too low, the 5 splittings on the surface 0.29 eV (31%) too low and the 3 recombinations 0.28 eV (22%) too high. In rev-vdW-DF2, 29 differences between them of over 0.2 eV (0.87 on average) were 58% off, and 86% had the right sign. So rev-vdW-DF2 missed our pass mark (0.2 eV and 25%, with differences under 50% off and 85% right in sign). RPBE met it. Trends between faces are barely tested. No measured case had a halogen, a precursor or a large ligand, or was on Mo or a silicide.", "In all 26 whole reactions that were checked against tabulated enthalpies (of metal halides, carbonyls and RuO₄), all four methods put the way from the gaseous precursor to the film too far uphill, by a mean 1.6 to 1.9 eV a molecule (47% to 57% of the mean size). Their spread doesn't show this error, and how it's shared among the steps is unknown.", "A random 162 steps were searched again on PET-MAD alone, about three times as hard and from another seed. In rev-vdW-DF2 its top was over 0.1 eV lower (about 14% of a typical barrier) in 24, and that much higher in 11. Only 10 of the lower ones were converged saddles that lead to the products, and those were at most 0.5 eV lower.", "As a test of the program alone, VASP made r²SCAN+rVV10 single points on the same structures for 1099 steps of smaller fragments without spin. Its barriers differed from our DFT code's by a mean 0.004 eV (0.6% of their mean size), and by at most 0.03."], "outcome": "The top is a saddle that was converged on DFT's forces, with a negative curvature along its mode. DFT relaxations from its two sides gave the structures before and after it. Those could stop at 0.05 eV/Å, so either may be a shelf and no true minimum.", "top_above_the_reactants_eV": {"rev-vdW-DF2": 1.57, "r²SCAN+rVV10": 1.48, "optB88-vdW": 1.64, "RPBE": 1.75, "range": "0.27 eV, 17% of their mean size (0.16 eV without RPBE)"}, "reaction_energy_eV": {"rev-vdW-DF2": 1.4, "r²SCAN+rVV10": 1.33, "optB88-vdW": 1.47, "RPBE": 1.49, "range": "0.16 eV, 11% of their mean size (0.14 eV without RPBE)", "signs": "agree"}, "rates": {"about": "By transition-state theory, at kT/h over the highest in free energy of the top and the two sides, with no tunnelling, diffusion or count of equivalent paths. Where two fragments meet, a constant is per site, and is to be multiplied by both coverages. The adsorbate's atoms vibrate harmonically on a rigid slab, with imaginary modes and those under 50 cm⁻¹ raised to that, which understates the entropy of what is loosely bound.", "°C": [200, 300, 400], "forward": {"rev-vdW-DF2_zero_point_change_to_the_top_eV": -0.02, "rev-vdW-DF2_prefactor_over_the_top_at_300_°C_per_s": "8.8e+11", "log10_rate_constant_per_s": {"rev-vdW-DF2": [-4.6, -1.7, 0.3], "r²SCAN+rVV10": [-3.7, -0.9, 1.0], "optB88-vdW": [-5.3, -2.3, -0.2], "RPBE": [-6.5, -3.3, -1.0], "range": [2.8, 2.4, 2.0], "range_without_RPBE": [1.6, 1.4, 1.2]}}, "backward": {"rev-vdW-DF2_zero_point_change_to_the_top_eV": -0.01, "rev-vdW-DF2_prefactor_over_the_top_at_300_°C_per_s": "2.6e+12", "log10_rate_constant_per_s": {"rev-vdW-DF2": [10.6, 11.0, 11.2], "r²SCAN+rVV10": [10.9, 11.2, 11.4], "optB88-vdW": [10.7, 11.0, 11.2], "RPBE": [9.8, 10.2, 10.6], "range": [1.1, 1.0, 0.8], "range_without_RPBE": [0.3, 0.2, 0.2]}}}, "in_rev-vdW-DF2": {"apart": {"AlHF*": "Al to 3 Pt", "AlH*": "Al to 3 Pt", "F*": "F to 1 Pt"}, "along_the_path": {"before": {"eV_against_the_top_on_the_structures_mesh": -1.59, "parting_Al1–F2_Å": 1.68, "bonded": "Al to 3 Pt"}, "top": {"eV_against_the_top_on_the_structures_mesh": 0.0, "parting_Al1–F2_Å": 4.33, "bonded": "Al to 3 Pt; F to 2 Pt"}, "after": {"eV_against_the_top_on_the_structures_mesh": -0.19, "parting_Al1–F2_Å": 5.81, "bonded": "Al to 3 Pt; F to 1 Pt"}}, "at_the_top": {"bonds_to_the_slab_Å": {"Al1–Pt(s)": [2.46, 2.46, 2.46], "F2–Pt(s)": [2.17, 2.29]}, "own_bonds_Å": {"Al1–H3": 1.58}, "bader_charge_e": 0.84, "bader_charges_e": {"Al1": 2.06, "F2": -0.57, "H3": -0.65}, "work_function_eV": {"clean": 5.95, "with_it": 5.93}, "d_band_centre_of_the_bonded_atoms_when_clean_eV": -2.18, "largest_move_of_a_slab_atom_Å": 0.13, "wavenumbers_cm-1": "35 106 161 168 320 343 417 420 1900", "structure_Å": "Al1 0.00 0.00 1.88; F2 -3.20 2.91 1.68; H3 -0.02 0.00 3.46; Pt(s) -1.63 -0.22 0.05; Pt(s) 1.01 -1.34 0.08; Pt(s) 0.72 1.51 0.08; Pt(s) -4.50 3.75 -0.01; Pt(s) -1.83 2.62 0.01"}}, "doubts": ["Some of these results are doubtful; see the notes after them."], "notes_on_the_results": {"doubts": ["On a rigid slab the saddle has no imaginary mode, so its lowest one is left out of the rates."]}, "run_times": ["a search for a fragment's poses with the learned potential PET-MAD (79 atoms): 207 s on 16 vCPUs (AMD EPYC).", "a search for a step's saddles with the learned potential PET-MAD (79 atoms): 847 s on 16 vCPUs (Intel Xeon).", "rev-vdW-DF2 search for a saddle and its ends in our DFT code, with the learned potential PET-MAD choosing the steps, 2 runs (79 atoms): 602 to 998 s each on 16 vCPUs (AMD EPYC, Intel Xeon).", "rev-vdW-DF2 relaxation of a slab in our DFT code (76 atoms): 85 s on 16 vCPUs (Intel Xeon).", "rev-vdW-DF2 single point on a slab in our DFT code, with a search for lower electronic states, 3 runs (76 to 79 atoms): 46 to 1,300 s each on 16 vCPUs (AMD EPYC, Intel Xeon).", "r²SCAN+rVV10 single point on a slab in our DFT code, with a search for lower electronic states, 2 runs (76 to 79 atoms): 208 to 482 s each on 16 vCPUs (AMD EPYC, Intel Xeon).", "optB88-vdW single point on a slab in our DFT code, with a search for lower electronic states, 2 runs (76 to 79 atoms): 71 to 122 s each on 16 vCPUs (AMD EPYC, Intel Xeon).", "RPBE single point on a slab in our DFT code, with a search for lower electronic states, 2 runs (76 to 79 atoms): 78 to 116 s each on 16 vCPUs (AMD EPYC, Intel Xeon).", "searches for saddles and their ends with a learned potential, and not DFT (79 atoms): 7 s on one shared H100.", "rev-vdW-DF2 force constants of an adsorbate by finite differences in our DFT code (79 atoms): 356 s on 16 vCPUs (AMD EPYC)."]}